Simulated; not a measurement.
{"formula": "NiPdAl2", "space_group": "P4/mmm", "property": "optical response and colour of a metal", "method": {"name": "r²SCAN", "program": "dft", "known_error": "In our tests on 21 metals, its reflectance near 633 nm missed the measured one by 4 percentage points in the median, but by 19 to 28 in copper, TiN and AuAl₂, and in an earlier test by 38 in VN."}, "notes": ["The spectrum is that of independent particles, without local fields or spin–orbit coupling. The free electrons' damping isn't calculated, but taken as 0.1 eV. The transitions between bands are smeared by 0.1 eV, and their lifetimes, which would smooth peaks and dips, are left out.", "A reflectance is a flat surface's at normal incidence, and the colour is that of its mirror reflection in daylight. They and ε are means over polarisations. The film is free-standing and has that mean ε, and the sunlight is AM1.5G. The sphere is far smaller than the wavelength, and a value for a range is a mean over photon energy. The dip is the lowest clear local minimum from 390 to 750 nm, and its place is only rough.", "The lowest plasmon is taken as the first energy at which ε₁ rises through zero with an ε₂ under 2, or under 5 if that zero is sharp. The strongest peak of energy loss can lie far higher. Over 8 eV ε₁ often grazes zero, so the plasmon can be many eV wide, and another zero could have counted. Its energy hasn't been tested against measurement."], "caution": "The crystal's structure or ground state is in some doubt; see the notes after the results.", "values": {"unscreened_plasma_energy_of_free_electrons_eV": 7.51, "polarisation_of_plasmon_and_onset": "none, as they are those of the mean ε", "lowest_plasmon_eV": 18.36, "interband_onset_eV": null, "reflectance_percent": {"450 nm": 44, "550 nm": 27, "633 nm": 39, "650 nm": 46}, "permittivity_at_633_nm": {"ε1": -1.6, "ε2": 4.5}, "dip_in_reflectance": {"wavelength_nm": 570, "reflectance_percent": 26}, "interband_ε2": {"0.5 eV": 5.6, "0.75 eV": 2.3, "1 eV": 1.3, "1.25 eV": 1.1, "1.5 eV": 1.9, "2 eV": 3.9, "3 eV": 16, "5 eV": 7.5}, "plasmonic_quality_−ε1/ε2_at_633_nm": 0.35, "colour_CIELAB": {"L*": 61, "a*": 13, "b*": -17, "C*": 21}, "sunlight_absorbed_by_an_opaque_piece_percent": 34, "daylight_through_a_10_nm_film_percent": 55, "width_of_hyperbolic_range_eV": 0.0, "absorption_of_a_small_sphere_in_water_um2_per_um3": {"400 to 700 nm": 21, "700 to 1350 nm": 6.9}, "mean_interband_ε2_from_800_to_2500_nm": 2.0}, "structure": {"cell": {"a": 4.184, "c": 2.986}, "sites": [["Ni", "1a", 0, 0, 0], ["Pd", "1c", 0.5, 0.5, 0], ["Al", "2e", 0, 0.5, 0.5]], "relaxed_in": "r²SCAN", "starting_structure": "a calculated one from the Open Quantum Materials Database"}, "ground_state": {"method": "r²SCAN", "program": "dft", "energy_above_hull_meV_per_atom": 63, "magnetic_order": "none"}, "notes_on_the_results": {"notes": ["The free electrons' plasma energy is 7.51 eV (7.5 across c and 7.6 along c). The mean ε₁ first rises through zero at 2.04 eV, but with an ε₂ of 4.7 that is too damped to count as a plasmon. With such a loss a zero counts only if its width is under a fifth of its energy, and this one's width is 0.51 eV. The lowest zero that is sharp, or has little loss, is the plasmon at 18.36 eV.", "Up to 8 eV, the mean ε₂ of the transitions between bands has local peaks of 16 at 3.0 eV and 8.8 at 5.5 eV. It is already over 1 at 0.3 eV, the lowest energy that is looked at, so no onset is given. A clear window, in which it stays under 1 just above the plasmon, is looked for only where the plasmon lies under 5 eV.", "Between 0.5 and 5 eV, a small sphere of it in water absorbs with its most prominent peak at 1.86 eV, where its cross-section for each volume is 46 μm² per μm³ and ε is −3.5 + 4.0i. The sphere's plasmon needs ε₁ near −3.5 and a small ε₂.", "From 5.43 eV to 5.79 eV, ε₁ is negative for one polarisation and positive for another, and that is the widest of several such stretches. But to count as hyperbolic it has to be larger in size than ε₂ in both, and no such range is 0.05 eV wide. Within that stretch it comes nearest at 5.61 eV, where ε is 1.1 + 8.8i across c and −1.0 + 8.8i along c.", "The remaining notes are on the crystal's structure and ground state.", "Another structure of this formula, one from Alexandria in space group P4/mmm too but with its atoms arranged differently, lies 35 meV per atom below the crystal."]}, "run_times": {"this_property": ["r²SCAN single point with independent-particle optics (4 atoms, 1,152 k-points, 576-point k-mesh for the optics, 50 bands, k·p interpolation between the k-points): 35 s on 4 vCPUs (Intel Xeon)."]}}